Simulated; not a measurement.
{"material": "amorphous TiO₂", "defect": "S in place of O", "method": "These results are calculated by density functional theory, in the hybrid HSE06 unless a key names another functional. The film is modelled by 6 periodic cells, with no surface, which were chosen from 8 for a low energy and a wide gap. First the learned potential PET-MAD-S 1.6 quenched them from the melt at about 50 K/ps, with springs to keep hot anions from pairing. r²SCAN then aged each by keeping whichever of over 100 local disturbances lowered it, and r²SCAN+rVV10 relaxed it to zero stress. Plain r²SCAN then relaxed its atoms once more. Each site is a random O atom of a cell. The film only relaxes about the defect, and isn't melted or annealed with it, so an impurity that was there during growth may be bonded otherwise. Our plane-wave PAW DFT code relaxed each charge at fixed volume and spin, first in r²SCAN (500 eV) from distorted starts and from the neighbouring charges' structures, and then in HSE06 (450 eV) from the best of those, at Γ. Spin–orbit coupling and zero-point motion are left out. Charged cells have Kumagai and Oba's correction, and vertical levels that of Gake et al., both in our own code, with the film's dielectric constants from perturbation theory in r²SCAN, at Γ in one to three of its cells.", "known_error": "In our tests, mostly on vacancies, H and main-group guests in oxides and nitrides, a site's thermodynamic level in HSE06 moved by 0.05 eV in VASP at the same structures (root mean square), by 0.2 in a cell four times as large, and by 0.2 with 60% more starts, which moved a mean of six sites by 0.1. Most hardly moved, and a few by 1 eV or more. Those starts moved HSE06's vertical levels by 0.4 eV, and formation energies in both HSE06 and r²SCAN by 0.2, apart from two sites in Si₃N₄. Where we compared them, HSE06's gaps of such cells lay from about 1.5 eV under measured ones (SiO₂ and AlN) to about 1 over (Nb₂O₅), so whether a level near an edge is in a real film's gap isn't settled.", "check_against_measurements": "In HSE06, eleven vertical levels in amorphous oxides were 0.9 eV from measured absorption, photoemission and detrapping energies (root mean square), which misses our bar of 0.6, though an absorption also has the attraction that these leave out. The error in a change was 1.2 eV, against 2.1 for predicting none. HSE06's thermodynamic levels in two silicate glasses failed against redox potentials in melts: under 80% of pairs were in order, and changes were worse than predicting none. A melt compensates each charge and these cells don't, and the errors follow the defect's charge, by about 1 eV for each unit.", "definitions": "A level is the Fermi level at which two relaxed charges are equal in energy, whatever barrier lies between them. A vertical level keeps the atoms of its first charge, and has no attraction between electron and hole. Each method's edges are its own highest filled and lowest empty levels of the same cell with nothing added. They can be tail states, and they and the film's own traps can lie on the miscoordinated atoms that a fast quench leaves. U is the level at which a charge gains an electron less that at which it loses one. It is given only at sites where every carrier is on or beside the defect, so its mean needn't be the difference of the mean levels. A carrier counts as spread if under about half of it lies in a sphere of 15 atoms' volume. So small a cell can't hold a shallow, hydrogen-like state. A state with no unpaired electron is spin-restricted. Each method has its own state of each charge, which is the lowest that it found, except that one with a spread carrier has to be 0.7 eV lower to count, and one with a carrier trapped elsewhere 0.5 eV. Charges that weren't tried can be lower, as the film itself can trap further carriers. A bond is any contact within 0.45 Å of the covalent radii's sum that no third atom bridges at over 80°. Formation energies have the Fermi level at the method's own valence edge, and exchange atoms with orthorhombic S₈ and O₂ molecules. They leave out what the glass itself gained, where undoing the defect shows a gain. An atom's spin or share is that in its Voronoi cell.", "charges_tried": ["+2", "+1", "0", "−1"], "site": "4 of 6", "place_angstrom": [10.17, 9.68, 0.49], "bonds_of_the_O_that_was_there_in_r2scan": "Ti at 1.85, Ti at 1.99, Ti at 2.01 Å", "the_host_cells_atoms_by_number_of_bonds_in_r2scan": {"O": {"2": 16, "3": 46, "4": 10}, "Ti": {"4": 2, "5": 7, "6": 22, "7": 5}}, "structure_before_relaxing_made_from_the_r2scan_host": {"lattice_angstrom": [[10.589, 0.21, 0.247], [0.209, 10.843, 0.093], [0.248, 0.098, 10.787]], "positions_angstrom": {"O1": [4.36, 4.48, 0.69], "O2": [4.4, 3.55, 3.91], "O3": [6.6, 5.68, 9.8], "O4": [8.26, 1.69, 6.59], "O5": [0.23, 1.23, 9.55], "O6": [7.53, 3.65, 0.26], "O7": [5.27, 7.75, 9.95], "O8": [6.3, 8.4, 4.4], "O9": [2.71, 1.0, 9.96], "O10": [9.65, 1.86, 1.42], "O11": [5.15, 6.38, 3.42], "O12": [9.17, 4.1, 5.79], "O13": [9.73, 1.47, 4.36], "O14": [2.16, 7.64, 7.29], "O15": [6.7, 1.44, 4.33], "O16": [5.92, 8.26, 1.43], "O17": [1.65, 4.91, 0.65], "O18": [1.21, 3.0, 5.16], "O19": [9.97, 8.36, 7.82], "O20": [5.02, 11.01, 8.32], "O21": [1.53, 2.36, 2.55], "O22": [9.52, 4.67, 0.93], "O23": [6.15, 6.33, 6.13], "O24": [5.36, 10.74, 5.59], "O25": [3.48, 8.51, 4.7], "O26": [8.58, 3.46, 3.26], "O27": [1.55, 10.95, 1.4], "O28": [8.72, 2.81, 9.04], "O29": [8.7, 8.13, 2.75], "O30": [2.65, 4.91, 3.05], "O31": [4.94, 8.17, 7.07], "O32": [1.84, 6.01, 9.26], "O33": [10.25, 10.26, 3.14], "O34": [4.23, 5.68, 8.46], "O35": [10.91, 2.48, 7.53], "O36": [5.1, 2.55, 6.89], "O37": [9.34, 7.13, 9.93], "O38": [0.26, 6.91, 0.8], "O39": [6.67, 3.71, 5.25], "O40": [6.74, 1.2, 0.63], "O41": [2.88, 9.31, 10.65], "O42": [2.73, 1.71, 7.47], "O43": [11.11, 8.79, 5.41], "O44": [5.82, 2.89, 9.52], "O45": [7.45, 5.16, 7.65], "O46": [3.3, 1.69, 4.91], "O47": [8.9, 10.67, 8.82], "O48": [8.42, 9.99, 5.31], "O49": [7.3, 6.3, 1.31], "O50": [4.2, 1.84, 1.37], "O51": [4.95, 10.31, 0.23], "O52": [2.67, 10.22, 6.71], "O53": [0.58, 3.67, 9.79], "O54": [10.02, 5.3, 8.28], "O55": [1.89, 4.13, 7.5], "O56": [6.98, 10.3, 2.7], "O57": [10.8, 6.26, 3.55], "O58": [3.26, 3.32, 9.47], "O59": [7.68, 5.84, 3.73], "O60": [0.97, 5.72, 5.89], "O61": [1.43, 8.18, 2.59], "O62": [10.82, 11.07, 6.74], "O63": [1.62, 10.93, 4.31], "O64": [6.15, 3.85, 2.23], "O65": [8.93, 6.74, 6.02], "O66": [0.88, 9.55, 8.85], "O67": [3.35, 6.85, 1.35], "O68": [7.35, 7.69, 8.48], "O69": [3.64, 5.91, 5.79], "O70": [7.95, 9.17, 10.67], "O71": [3.68, 9.83, 2.31], "Ti72": [6.67, 10.25, 0.93], "Ti73": [4.72, 7.19, 5.14], "Ti74": [4.5, 4.93, 2.55], "Ti75": [3.33, 4.97, 10.17], "Ti76": [9.33, 1.34, 7.91], "Ti77": [10.54, 7.0, 5.12], "Ti78": [0.19, 1.1, 2.45], "Ti79": [3.29, 0.39, 0.86], "Ti80": [7.06, 7.41, 10.6], "Ti81": [7.59, 5.26, 5.56], "Ti82": [10.26, 8.7, 2.05], "Ti83": [9.67, 3.01, 10.75], "Ti84": [5.87, 6.61, 8.03], "Ti85": [2.47, 3.14, 3.86], "Ti86": [4.48, 9.92, 6.96], "Ti87": [1.69, 1.22, 5.97], "Ti88": [2.62, 5.83, 7.33], "Ti89": [1.63, 6.22, 1.99], "Ti90": [8.24, 2.57, 4.84], "Ti91": [4.11, 8.37, 0.59], "Ti92": [1.15, 9.03, 7.07], "Ti93": [7.24, 4.03, 9.18], "Ti94": [2.43, 9.41, 3.56], "Ti95": [5.74, 2.72, 0.76], "Ti96": [8.95, 6.79, 8.0], "Ti97": [1.48, 10.5, 10.35], "Ti98": [6.82, 10.24, 4.49], "Ti99": [10.8, 4.31, 6.84], "Ti100": [9.6, 9.2, 9.55], "Ti101": [10.9, 5.87, 10.48], "Ti102": [1.59, 2.42, 8.87], "Ti103": [5.2, 2.29, 5.07], "Ti104": [4.44, 1.93, 8.4], "Ti105": [7.01, 7.44, 2.92], "Ti106": [10.11, 10.49, 5.02], "Ti107": [7.96, 4.62, 2.05], "S108": [10.17, 9.68, 0.49]}}, "gap_in_hse06_ev": 4.23, "gap_in_r2scan_ev": 2.96, "levels": [{"charges": "+2/+1", "above_valence_edge_in_hse06_ev": 3.49, "below_conduction_edge_in_hse06_ev": 0.75, "above_valence_edge_in_r2scan_ev": 2.54}, {"charges": "+1/0", "above_valence_edge_in_hse06_ev": 1.75, "below_conduction_edge_in_hse06_ev": 2.48, "above_valence_edge_in_r2scan_ev": 1.01}, {"charges": "0/−1", "above_valence_edge_in_hse06_ev": 3.71, "below_conduction_edge_in_hse06_ev": 0.53, "above_valence_edge_in_r2scan_ev": 2.9, "notes_on_hse06": ["Here the spin changes on the atoms beside the S, and hardly on the S itself."]}, {"charges": "+2/0", "above_valence_edge_in_hse06_ev": 2.62, "below_conduction_edge_in_hse06_ev": 1.62, "above_valence_edge_in_r2scan_ev": 1.78}], "vertical_levels": [{"from_charge": "+1", "to_charge": "+2", "above_valence_edge_in_hse06_ev": 0.52, "below_conduction_edge_in_hse06_ev": 3.72}, {"from_charge": "+1", "to_charge": "0", "above_valence_edge_in_hse06_ev": 3.08, "below_conduction_edge_in_hse06_ev": 1.16}, {"from_charge": "0", "to_charge": "+1", "above_valence_edge_in_hse06_ev": 0.56, "below_conduction_edge_in_hse06_ev": 3.68}, {"from_charge": "−1", "to_charge": "0", "above_valence_edge_in_hse06_ev": 2.94, "below_conduction_edge_in_hse06_ev": 1.29}], "u_by_charge_in_hse06_ev": {"+1": -1.74, "0": 1.96}, "states_in_hse06": [{"charge": "+2", "unpaired_electrons": 0, "carriers": "on or beside the defect", "lowest_of_the_charges_tried_at_fermi_levels": "below 2.62 eV", "formation_energy_in_r2scan_ev": 0.23, "correction_included_in_hse06_ev": 0.3, "bonds_of_the_added_S": "O at 1.68, Ti at 2.32, Ti at 2.42 Å", "new_bonds_between_anions": ["O27–S108 at 1.68 Å"], "other_minima": [{"uncorrected_energy_over_this_in_hse06_ev": 0.46, "unpaired_electrons": 0}], "unpaired_electrons_tried_in_either_method": [0, 2], "starts": {"HSE06": 2, "r²SCAN": 19}, "largest_force_ev_per_angstrom": 0.048, "relaxed_positions_of_atoms_that_moved_over_0.15_angstrom": {"O2": [4.45, 3.73, 3.92], "O4": [8.5, 1.73, 6.43], "O5": [0.41, 1.19, 9.05], "O7": [5.1, 7.68, 10.25], "O8": [6.4, 8.36, 4.52], "O9": [2.57, 0.79, 10.5], "O10": [9.75, 1.91, 1.2], "O12": [9.24, 4.09, 5.49], "O13": [9.72, 1.36, 4.13], "O14": [1.88, 7.44, 7.22], "O15": [6.6, 1.43, 4.51], "O16": [5.85, 8.25, 1.65], "O18": [1.45, 2.94, 4.66], "O19": [9.67, 8.37, 7.68], "O20": [5.08, 11.06, 8.62], "O21": [1.68, 1.48, 2.38], "O24": [5.28, 10.42, 5.93], "O25": [3.48, 8.51, 4.86], "O26": [8.44, 3.34, 3.06], "O27": [0.31, 10.15, 0.73], "O29": [8.92, 8.07, 3.02], "O30": [2.63, 4.63, 2.87], "O31": [4.95, 8.11, 7.39], "O32": [1.95, 5.9, 9.2], "O33": [10.75, 10.12, 3.39], "O35": [11.0, 2.54, 7.1], "O37": [9.59, 6.81, 9.74], "O40": [6.43, 1.27, 0.84], "O41": [2.81, 8.96, 10.61], "O42": [2.81, 1.57, 7.43], "O45": [7.59, 5.21, 7.71], "O46": [3.57, 1.7, 4.79], "O47": [8.62, 10.82, 8.67], "O49": [7.41, 6.44, 1.33], "O50": [4.05, 2.06, 1.77], "O51": [4.72, 10.29, 0.76], "O52": [2.57, 9.87, 7.94], "O53": [0.48, 3.76, 9.56], "O54": [10.19, 5.26, 7.72], "O55": [2.0, 4.13, 7.17], "O56": [6.86, 10.28, 2.91], "O57": [10.62, 5.78, 3.33], "O58": [3.16, 3.16, 9.38], "O60": [1.06, 5.76, 5.41], "O61": [1.22, 7.67, 3.11], "O62": [10.68, 10.87, 6.97], "O63": [1.82, 10.81, 4.92], "O64": [6.08, 4.09, 2.15], "O65": [9.03, 6.71, 5.84], "O66": [0.39, 9.24, 9.08], "O67": [3.34, 6.79, 1.72], "O68": [7.4, 7.7, 8.7], "O70": [7.61, 9.22, 10.67], "O71": [2.93, 9.76, 2.39], "Ti72": [6.5, 10.3, 1.17], "Ti74": [4.44, 5.13, 2.5], "Ti75": [3.32, 4.84, 10.06], "Ti77": [10.55, 6.98, 4.74], "Ti78": [0.0, 0.82, 2.26], "Ti79": [3.09, 0.53, 1.28], "Ti80": [6.84, 7.42, 10.69], "Ti81": [7.72, 5.39, 5.52], "Ti82": [10.36, 8.61, 2.13], "Ti83": [9.65, 3.16, 10.68], "Ti85": [2.83, 2.83, 3.42], "Ti86": [4.45, 9.85, 7.42], "Ti87": [1.93, 1.48, 5.74], "Ti89": [1.49, 5.96, 2.08], "Ti91": [3.95, 8.32, 0.89], "Ti92": [0.9, 8.87, 7.25], "Ti94": [2.14, 9.21, 3.95], "Ti95": [5.61, 2.85, 0.84], "Ti96": [9.05, 6.62, 7.96], "Ti97": [1.88, 10.19, 9.72], "Ti98": [6.71, 10.24, 4.74], "Ti99": [10.94, 4.38, 6.34], "Ti100": [9.01, 9.25, 9.26], "Ti102": [1.47, 2.56, 8.49], "Ti103": [5.34, 2.58, 5.11], "Ti106": [10.09, 10.53, 5.25], "S108": [9.28, 10.05, 0.66]}}, {"charge": "+1", "unpaired_electrons": 1, "carriers": "on or beside the defect", "formation_energy_in_r2scan_ev": 2.78, "correction_included_in_hse06_ev": 0.14, "bonds_of_the_added_S": "Ti at 2.37, Ti at 2.46, Ti at 2.68 Å", "atoms_with_most_spin": [{"atom": "S108", "spin": 0.61}, {"atom": "O70", "spin": 0.22, "from_the_added_atom_angstrom": 2.3, "bonds": "Ti at 1.96, Ti at 2.00, Ti at 2.01 Å"}], "other_minima": [{"uncorrected_energy_over_this_in_hse06_ev": 0.08, "unpaired_electrons": 1}], "unpaired_electrons_tried_in_either_method": [1], "starts": {"HSE06": 3, "r²SCAN": 16}, "largest_force_ev_per_angstrom": 0.032, "relaxed_positions_of_atoms_that_moved_over_0.15_angstrom": {"O1": [4.29, 4.63, 0.71], "O4": [8.39, 1.78, 6.49], "O5": [0.42, 1.38, 9.31], "O7": [5.13, 7.72, 10.13], "O9": [3.01, 0.98, 10.1], "O10": [9.8, 2.02, 1.33], "O12": [9.22, 4.09, 5.52], "O13": [9.72, 1.42, 4.16], "O18": [1.33, 2.93, 4.89], "O19": [9.81, 8.43, 7.68], "O21": [1.86, 1.78, 2.4], "O24": [5.4, 10.54, 5.75], "O26": [8.46, 3.38, 3.11], "O27": [1.26, 10.83, 0.97], "O29": [8.78, 8.04, 3.02], "O30": [2.65, 4.68, 2.97], "O33": [10.67, 10.17, 3.23], "O35": [10.94, 2.6, 7.28], "O37": [9.54, 6.99, 9.73], "O41": [2.87, 9.2, 10.43], "O46": [3.44, 1.65, 4.98], "O47": [8.75, 10.82, 8.67], "O50": [4.21, 1.96, 1.53], "O51": [4.79, 10.34, 0.65], "O52": [2.64, 10.19, 6.94], "O53": [0.43, 3.9, 9.6], "O54": [10.07, 5.29, 7.8], "O55": [1.91, 4.22, 7.29], "O57": [10.66, 5.86, 3.42], "O60": [1.04, 5.81, 5.58], "O61": [1.17, 7.75, 3.11], "O63": [1.71, 10.91, 4.57], "O65": [8.99, 6.73, 5.86], "O66": [0.62, 9.53, 8.94], "O67": [3.15, 6.98, 1.54], "O70": [7.74, 9.14, 10.54], "O71": [3.11, 9.77, 2.33], "Ti72": [6.59, 10.26, 1.06], "Ti76": [9.37, 1.48, 7.85], "Ti77": [10.57, 7.0, 4.81], "Ti78": [0.18, 0.98, 2.31], "Ti79": [3.1, 0.57, 1.12], "Ti80": [6.84, 7.4, 10.6], "Ti82": [10.23, 8.54, 2.23], "Ti83": [9.67, 3.18, 10.7], "Ti85": [2.66, 2.87, 3.73], "Ti86": [4.46, 9.85, 7.1], "Ti89": [1.57, 6.02, 2.08], "Ti91": [3.89, 8.45, 0.73], "Ti94": [2.19, 9.27, 3.81], "Ti97": [1.75, 10.63, 10.03], "Ti99": [10.87, 4.39, 6.43], "Ti100": [9.3, 9.3, 9.28], "Ti102": [1.52, 2.75, 8.6], "Ti103": [5.28, 2.4, 5.2], "S108": [9.25, 10.12, 0.76]}}, {"charge": "0", "unpaired_electrons": 0, "lowest_of_the_charges_tried_at_fermi_levels": "above 2.62 eV and below 3.71 eV", "formation_energy_in_r2scan_ev": 3.79, "bonds_of_the_added_S": "Ti at 2.34, Ti at 2.36, Ti at 2.44 Å", "other_minima": [{"uncorrected_energy_over_this_in_hse06_ev": 0.27, "unpaired_electrons": 0}], "unpaired_electrons_tried_in_either_method": [0, 2], "starts": {"HSE06": 3, "r²SCAN": 13}, "largest_force_ev_per_angstrom": 0.02, "relaxed_positions_of_atoms_that_moved_over_0.15_angstrom": {"O7": [5.31, 7.78, 9.78], "O10": [9.75, 1.99, 1.46], "O33": [10.53, 10.14, 3.27], "O57": [10.75, 6.69, 3.52], "O61": [1.74, 8.17, 2.56], "O63": [1.62, 11.0, 4.45], "O67": [3.3, 6.79, 0.97], "O70": [7.76, 9.11, 10.47], "O71": [3.67, 10.17, 2.54], "Ti82": [10.32, 8.46, 2.39], "Ti89": [1.79, 6.28, 1.95], "Ti91": [4.2, 8.35, 0.37], "Ti100": [9.42, 9.19, 9.42], "S108": [9.74, 10.01, 0.71]}}, {"charge": "−1", "unpaired_electrons": 1, "carriers": "on or beside the defect", "lowest_of_the_charges_tried_at_fermi_levels": "above 3.71 eV", "formation_energy_in_r2scan_ev": 6.69, "correction_included_in_hse06_ev": -0.06, "bonds_of_the_added_S": "Ti at 2.34, Ti at 2.41, Ti at 2.44, Ti at 2.99 Å", "atoms_with_most_spin": [{"atom": "Ti82", "spin": 0.73, "from_the_added_atom_angstrom": 2.4, "bonds": "O at 1.86, O at 1.98, O at 2.01, O at 2.11, O at 2.17, S at 2.41 Å"}], "other_minima": [{"uncorrected_energy_over_this_in_hse06_ev": -0.22, "unpaired_electrons": 1, "carriers": "some trapped elsewhere in the film"}, {"uncorrected_energy_over_this_in_hse06_ev": 0.24, "unpaired_electrons": 1, "carriers": "some trapped elsewhere in the film"}], "unpaired_electrons_tried_in_either_method": [1], "starts": {"HSE06": 3, "r²SCAN": 11}, "largest_force_ev_per_angstrom": 0.029, "relaxed_positions_of_atoms_that_moved_over_0.15_angstrom": {"O7": [5.31, 7.79, 9.76], "O10": [9.73, 2.0, 1.46], "O16": [5.85, 8.09, 1.35], "O25": [3.5, 8.62, 4.8], "O27": [1.57, 11.1, 1.29], "O29": [8.56, 8.13, 2.89], "O33": [10.72, 10.15, 3.32], "O41": [2.95, 9.45, 10.71], "O52": [2.66, 10.24, 6.87], "O57": [10.74, 6.57, 3.49], "O61": [1.81, 8.08, 2.59], "O63": [1.65, 11.01, 4.55], "O66": [0.79, 9.48, 8.97], "O67": [3.27, 6.72, 0.86], "O70": [7.75, 9.11, 10.48], "O71": [3.59, 10.21, 2.58], "Ti75": [3.31, 5.06, 10.31], "Ti82": [10.33, 8.41, 2.4], "Ti91": [4.18, 8.31, 0.35], "Ti100": [9.42, 9.2, 9.47], "S108": [9.72, 10.04, 0.75]}}]}